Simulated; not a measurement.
{"material": "amorphous Be₀.₆Y₀.₄O₁.₂ on GaN", "family": "amorphous insulators on GaN and silicon carbide", "design": {"channel": "GaN", "host": "Be", "guest": "Y", "share": 0.4, "nitrogen": 0}, "what": "one periodic stack of amorphous Be₀.₆Y₀.₄O₁.₂ and GaN(0001), with two interfaces", "formula": "Be36Ga120Y24H18N120O81", "method": "Quenched from the melt with the learned potential PET-MAD, and partly relaxed in r²SCAN with the channel's inner planes held. The barriers use this stack's line-up, HSE06 edges for the channel, and dielectric-dependent PBE0 edges for the vibrating glass. The channel is two mirrored halves, whose backs are capped with hydrogen and face each other across a gap.", "check_against_measurements": {"summary": "Barriers for holes were compared with 18 photoemission values from three groups, mostly of simple oxides on GaN. A change of insulator within one group's values was 0.63 eV off, against 1.03 eV for predicting no change, but among the metal oxides alone it was hardly better than predicting no change. Barriers for electrons failed the same check (1.6 eV off, no better than no change), and oxynitrides, the interface's own dipole and the other properties are unchecked.", "properties": {"barrier for holes": {"bar": "missed, with an error in a change of 0.63 eV, where 0.5 was allowed and predicting no change gives 1.03", "least_change_taken_as_resolved": "0.65 eV"}}, "failed": {"barrier for electrons": "an error in a change of 1.63 eV, against a bar of 0.50 and 1.60 for predicting no change"}}, "known_limit": "Against 12 measured cases on GaN and SiC, ten of this method's conduction edges were within about 0.8 eV, as often high as low. MgO's was about 3 eV too low, and that of an oxide of Al and Ti 1.5 eV too high. So a change in the barrier for electrons between insulators was no better than predicting none.", "caveats": ["By our own rule, a cell is partly crystallised if its cations' strongest Bragg peak is over half a perfect crystal's. Glassy ones have 0.15 to 0.4 of it, and some lie between.", "The hybrid's gaps of these glasses can miss those of real films by about 2 eV either way. Silica's is 9.9 eV against a measured 8.9 (Afanas'ev and Stesmans, 2000), and MgO's barriers on GaN are 2.3 eV for holes and 0.1 for electrons, against a measured 1.2 and 2.8 (Supardan and colleagues, 2019)."], "quench_ps": 13.8, "partly_crystallised": false, "strongest_bragg_peak_of_the_cations": 0.137, "barriers_ev": {"electrons": 1.589, "holes": 1.968}, "r2scan_gap_at_one_k_point_ev": 2.43, "largest_force_left_ev_angstrom": 0.059, "structure_from_learned_potential": {"lattice_angstrom": [[9.567, 5.524, 0.0], [-9.567, 5.524, 0.0], [0.0, 0.0, 45.911]], "sites_fractional": [["Ga", 0.9934, 0.4972, 0.6116], ["Ga", 0.1571, 0.8282, 0.6104], ["Ga", 0.9979, 0.9972, 0.6116], ["Ga", 0.1648, 0.33, 0.6092], ["Ga", 0.3269, 0.6583, 0.6107], ["Ga", 0.3284, 0.1668, 0.6123], ["Ga", 0.4974, 0.4988, 0.61], ["Ga", 0.6655, 0.8309, 0.611], ["Ga", 0.4879, 0.9918, 0.6094], ["Ga", 0.6605, 0.3341, 0.6112], ["Ga", 0.8241, 0.6579, 0.6125], ["Ga", 0.8269, 0.1662, 0.6109], ["N", 0.1623, 0.6643, 0.5978], ["N", 0.3237, 0.9969, 0.5965], ["N", 0.162, 0.1614, 0.5968], ["N", 0.3311, 0.4969, 0.5954], ["N", 0.4951, 0.8284, 0.5975], ["N", 0.4929, 0.3297, 0.5968], ["N", 0.6646, 0.6647, 0.5968], ["N", 0.8326, 0.0008, 0.5976], ["N", 0.6573, 0.1631, 0.5976], ["N", 0.8287, 0.4959, 0.5965], ["N", 0.9898, 0.8263, 0.5978], ["N", 0.9965, 0.3319, 0.5976], ["Ga", 0.1663, 0.6664, 0.5548], ["Ga", 0.3319, 0.0001, 0.5544], ["Ga", 0.1665, 0.1657, 0.5545], ["Ga", 0.3336, 0.4998, 0.5539], ["Ga", 0.4994, 0.8323, 0.5547], ["Ga", 0.4988, 0.3325, 0.5546], ["Ga", 0.6669, 0.6664, 0.5546], ["Ga", 0.8337, 0.0003, 0.5549], ["Ga", 0.6655, 0.1667, 0.5548], ["Ga", 0.8329, 0.4998, 0.5546], ["Ga", 0.9982, 0.8322, 0.555], ["Ga", 0.9996, 0.3335, 0.5548], ["N", 0.0, 0.5, 0.5406], ["N", 0.1667, 0.8333, 0.5406], ["N", 0.0, 0.0, 0.5406], ["N", 0.1667, 0.3333, 0.5406], ["N", 0.3333, 0.6667, 0.5406], ["N", 0.3333, 0.1667, 0.5406], ["N", 0.5, 0.5, 0.5406], ["N", 0.6667, 0.8333, 0.5406], ["N", 0.5, 0.0, 0.5406], ["N", 0.6667, 0.3333, 0.5406], ["N", 0.8333, 0.6667, 0.5406], ["N", 0.8333, 0.1667, 0.5406], ["Ga", 0.0, 0.5, 0.498], ["Ga", 0.1667, 0.8333, 0.498], ["Ga", 0.0, 0.0, 0.498], ["Ga", 0.1667, 0.3333, 0.498], ["Ga", 0.3333, 0.6667, 0.498], ["Ga", 0.3333, 0.1667, 0.498], ["Ga", 0.5, 0.5, 0.498], ["Ga", 0.6667, 0.8333, 0.498], ["Ga", 0.5, 0.0, 0.498], ["Ga", 0.6667, 0.3333, 0.498], ["Ga", 0.8333, 0.6667, 0.498], ["Ga", 0.8333, 0.1667, 0.498], ["N", 0.1667, 0.6667, 0.484], ["N", 0.3333, 1.0, 0.484], ["N", 0.1667, 0.1667, 0.484], ["N", 0.3333, 0.5, 0.484], ["N", 0.5, 0.8333, 0.484], ["N", 0.5, 0.3333, 0.484], ["N", 0.6667, 0.6667, 0.484], ["N", 0.8333, 1.0, 0.484], ["N", 0.6667, 0.1667, 0.484], ["N", 0.8333, 0.5, 0.484], ["N", 0.0, 0.8333, 0.484], ["N", 1.0, 0.3333, 0.484], ["Ga", 0.1667, 0.6667, 0.4414], ["Ga", 0.3333, 1.0, 0.4414], ["Ga", 0.1667, 0.1667, 0.4414], ["Ga", 0.3333, 0.5, 0.4414], ["Ga", 0.5, 0.8333, 0.4414], ["Ga", 0.5, 0.3333, 0.4414], ["Ga", 0.6667, 0.6667, 0.4414], ["Ga", 0.8333, 1.0, 0.4414], ["Ga", 0.6667, 0.1667, 0.4414], ["Ga", 0.8333, 0.5, 0.4414], ["Ga", 0.0, 0.8333, 0.4414], ["Ga", 1.0, 0.3333, 0.4414], ["N", 0.0, 0.5, 0.4275], ["N", 0.1667, 0.8333, 0.4275], ["N", 0.0, 0.0, 0.4275], ["N", 0.1667, 0.3333, 0.4275], ["N", 0.3333, 0.6667, 0.4275], ["N", 0.3333, 0.1667, 0.4275], ["N", 0.5, 0.5, 0.4275], ["N", 0.6667, 0.8333, 0.4275], ["N", 0.5, 0.0, 0.4275], ["N", 0.6667, 0.3333, 0.4275], ["N", 0.8333, 0.6667, 0.4275], ["N", 0.8333, 0.1667, 0.4275], ["Ga", 0.0, 0.5, 0.3849], ["Ga", 0.1667, 0.8333, 0.3849], ["Ga", 0.0, 0.0, 0.3849], ["Ga", 0.1667, 0.3333, 0.3849], ["Ga", 0.3333, 0.6667, 0.3849], ["Ga", 0.3333, 0.1667, 0.3849], ["Ga", 0.5, 0.5, 0.3849], ["Ga", 0.6667, 0.8333, 0.3849], ["Ga", 0.5, 0.0, 0.3849], ["Ga", 0.6667, 0.3333, 0.3849], ["Ga", 0.8333, 0.6667, 0.3849], ["Ga", 0.8333, 0.1667, 0.3849], ["N", 0.1667, 0.6667, 0.3709], ["N", 0.3333, 1.0, 0.3709], ["N", 0.1667, 0.1667, 0.3709], ["N", 0.3333, 0.5, 0.3709], ["N", 0.5, 0.8333, 0.3709], ["N", 0.5, 0.3333, 0.3709], ["N", 0.6667, 0.6667, 0.3709], ["N", 0.8333, 1.0, 0.3709], ["N", 0.6667, 0.1667, 0.3709], ["N", 0.8333, 0.5, 0.3709], ["N", 0.0, 0.8333, 0.3709], ["N", 1.0, 0.3333, 0.3709], ["H", 0.3333, 1.0, 0.3487], ["H", 0.1667, 0.1667, 0.3487], ["H", 0.3333, 0.5, 0.3487], ["H", 0.5, 0.8333, 0.3487], ["H", 0.6667, 0.6667, 0.3487], ["H", 0.6667, 0.1667, 0.3487], ["H", 0.8333, 0.5, 0.3487], ["H", 0.0, 0.8333, 0.3487], ["H", 1.0, 0.3333, 0.3487], ["Ga", 0.0075, 0.5014, 0.0018], ["Ga", 0.1669, 0.8375, 0.0008], ["Ga", 0.0015, 0.0027, 0.995], ["Ga", 0.1759, 0.3381, 0.9973], ["Ga", 0.3362, 0.6659, 0.9993], ["Ga", 0.3436, 0.1726, 0.9984], ["Ga", 0.505, 0.5033, 0.0013], ["Ga", 0.6698, 0.8354, 0.0017], ["Ga", 0.5061, 0.0035, 0.0007], ["Ga", 0.6803, 0.3322, 0.0014], ["Ga", 0.832, 0.6678, 0.0018], ["Ga", 0.841, 0.1673, 0.9999], ["N", 0.1718, 0.6709, 0.0139], ["N", 0.3374, 0.0037, 0.0135], ["N", 0.171, 0.1678, 0.0112], ["N", 0.3382, 0.5024, 0.0142], ["N", 0.5004, 0.833, 0.0138], ["N", 0.5117, 0.3374, 0.0137], ["N", 0.6683, 0.6686, 0.016], ["N", 0.8394, 0.0017, 0.0134], ["N", 0.6739, 0.1648, 0.0151], ["N", 0.8415, 0.5042, 0.0146], ["N", 1.0, 0.8384, 0.0131], ["N", 0.0079, 0.3344, 0.014], ["Ga", 0.1677, 0.6674, 0.0565], ["Ga", 0.3341, 0.0011, 0.0562], ["Ga", 0.1667, 0.1666, 0.0548], ["Ga", 0.3334, 0.5001, 0.0564], ["Ga", 0.4996, 0.8328, 0.0564], ["Ga", 0.5013, 0.3337, 0.0563], ["Ga", 0.6665, 0.6667, 0.0574], ["Ga", 0.8351, 0.0005, 0.0561], ["Ga", 0.6678, 0.1661, 0.057], ["Ga", 0.8344, 0.5007, 0.057], ["Ga", 0.9999, 0.8351, 0.056], ["Ga", 0.0015, 0.333, 0.0563], ["N", 0.0, 0.5, 0.0705], ["N", 0.1667, 0.8333, 0.0705], ["N", 0.0, 0.0, 0.0705], ["N", 0.1667, 0.3333, 0.0705], ["N", 0.3333, 0.6667, 0.0705], ["N", 0.3333, 0.1667, 0.0705], ["N", 0.5, 0.5, 0.0705], ["N", 0.6667, 0.8333, 0.0705], ["N", 0.5, 0.0, 0.0705], ["N", 0.6667, 0.3333, 0.0705], ["N", 0.8333, 0.6667, 0.0705], ["N", 0.8333, 0.1667, 0.0705], ["Ga", 0.0, 0.5, 0.1131], ["Ga", 0.1667, 0.8333, 0.1131], ["Ga", 0.0, 0.0, 0.1131], ["Ga", 0.1667, 0.3333, 0.1131], ["Ga", 0.3333, 0.6667, 0.1131], ["Ga", 0.3333, 0.1667, 0.1131], ["Ga", 0.5, 0.5, 0.1131], ["Ga", 0.6667, 0.8333, 0.1131], ["Ga", 0.5, 0.0, 0.1131], ["Ga", 0.6667, 0.3333, 0.1131], ["Ga", 0.8333, 0.6667, 0.1131], ["Ga", 0.8333, 0.1667, 0.1131], ["N", 0.1667, 0.6667, 0.1271], ["N", 0.3333, 1.0, 0.1271], ["N", 0.1667, 0.1667, 0.1271], ["N", 0.3333, 0.5, 0.1271], ["N", 0.5, 0.8333, 0.1271], ["N", 0.5, 0.3333, 0.1271], ["N", 0.6667, 0.6667, 0.1271], ["N", 0.8333, 1.0, 0.1271], ["N", 0.6667, 0.1667, 0.1271], ["N", 0.8333, 0.5, 0.1271], ["N", 0.0, 0.8333, 0.1271], ["N", 1.0, 0.3333, 0.1271], ["Ga", 0.1667, 0.6667, 0.1697], ["Ga", 0.3333, 1.0, 0.1697], ["Ga", 0.1667, 0.1667, 0.1697], ["Ga", 0.3333, 0.5, 0.1697], ["Ga", 0.5, 0.8333, 0.1697], ["Ga", 0.5, 0.3333, 0.1697], ["Ga", 0.6667, 0.6667, 0.1697], ["Ga", 0.8333, 1.0, 0.1697], ["Ga", 0.6667, 0.1667, 0.1697], ["Ga", 0.8333, 0.5, 0.1697], ["Ga", 0.0, 0.8333, 0.1697], ["Ga", 1.0, 0.3333, 0.1697], ["N", 0.0, 0.5, 0.1837], ["N", 0.1667, 0.8333, 0.1837], ["N", 0.0, 0.0, 0.1837], ["N", 0.1667, 0.3333, 0.1837], ["N", 0.3333, 0.6667, 0.1837], ["N", 0.3333, 0.1667, 0.1837], ["N", 0.5, 0.5, 0.1837], ["N", 0.6667, 0.8333, 0.1837], ["N", 0.5, 0.0, 0.1837], ["N", 0.6667, 0.3333, 0.1837], ["N", 0.8333, 0.6667, 0.1837], ["N", 0.8333, 0.1667, 0.1837], ["Ga", 0.0, 0.5, 0.2263], ["Ga", 0.1667, 0.8333, 0.2263], ["Ga", 0.0, 0.0, 0.2263], ["Ga", 0.1667, 0.3333, 0.2263], ["Ga", 0.3333, 0.6667, 0.2263], ["Ga", 0.3333, 0.1667, 0.2263], ["Ga", 0.5, 0.5, 0.2263], ["Ga", 0.6667, 0.8333, 0.2263], ["Ga", 0.5, 0.0, 0.2263], ["Ga", 0.6667, 0.3333, 0.2263], ["Ga", 0.8333, 0.6667, 0.2263], ["Ga", 0.8333, 0.1667, 0.2263], ["N", 0.1667, 0.6667, 0.2402], ["N", 0.3333, 1.0, 0.2402], ["N", 0.1667, 0.1667, 0.2402], ["N", 0.3333, 0.5, 0.2402], ["N", 0.5, 0.8333, 0.2402], ["N", 0.5, 0.3333, 0.2402], ["N", 0.6667, 0.6667, 0.2402], ["N", 0.8333, 1.0, 0.2402], ["N", 0.6667, 0.1667, 0.2402], ["N", 0.8333, 0.5, 0.2402], ["N", 0.0, 0.8333, 0.2402], ["N", 1.0, 0.3333, 0.2402], ["H", 0.3333, 1.0, 0.2624], ["H", 0.1667, 0.1667, 0.2624], ["H", 0.3333, 0.5, 0.2624], ["H", 0.5, 0.8333, 0.2624], ["H", 0.6667, 0.6667, 0.2624], ["H", 0.6667, 0.1667, 0.2624], ["H", 0.8333, 0.5, 0.2624], ["H", 0.0, 0.8333, 0.2624], ["H", 1.0, 0.3333, 0.2624], ["Be", 0.8741, 0.3362, 0.9503], ["O", 0.0946, 0.2269, 0.8224], ["O", 0.166, 0.493, 0.9125], ["O", 0.0232, 0.2089, 0.9088], ["O", 0.1585, 0.8596, 0.6511], ["Y", 0.085, 0.0252, 0.8283], ["O", 0.1877, 0.3603, 0.7553], ["O", 0.7127, 0.159, 0.7319], ["O", 0.0719, 0.7298, 0.8553], ["O", 0.8053, 0.6174, 0.6524], ["Y", 0.6532, 0.0933, 0.7827], ["Be", 0.2374, 0.2402, 0.7526], ["Be", 0.7163, 0.7491, 0.8226], ["O", 0.1955, 0.1128, 0.9156], ["O", 0.2267, 0.248, 0.8669], ["O", 0.2002, 0.3411, 0.6482], ["O", 0.9487, 0.6061, 0.7003], ["O", 0.5394, 0.3237, 0.8422], ["Be", 0.0145, 0.3453, 0.902], ["O", 0.4801, 0.0897, 0.8161], ["Be", 0.4513, 0.9361, 0.8235], ["O", 0.2652, 0.1681, 0.7823], ["O", 0.3485, 0.8452, 0.8481], ["O", 0.3109, 0.6531, 0.9577], ["Y", 0.8365, 0.0161, 0.6757], ["O", 0.6444, 0.3452, 0.651], ["O", 0.7314, 0.6075, 0.7483], ["Be", 0.1115, 0.8347, 0.8842], ["O", 0.0058, 0.9943, 0.6528], ["O", 0.1226, 0.1067, 0.7336], ["Be", 0.7033, 0.8527, 0.7332], ["Y", 0.389, 0.5303, 0.7372], ["O", 0.1788, 0.7821, 0.7349], ["Y", 0.1033, 0.4547, 0.684], ["Y", 0.784, 0.3777, 0.878], ["O", 0.7253, 0.3253, 0.962], ["Y", 0.1386, 0.578, 0.7636], ["O", 0.9961, 0.8464, 0.9062], ["O", 0.1559, 0.8796, 0.8078], ["Y", 0.7912, 0.7099, 0.8818], ["O", 0.582, 0.2352, 0.9017], ["Be", 0.6423, 0.5985, 0.7805], ["O", 0.2077, 0.9811, 0.8627], ["O", 0.6223, 0.9003, 0.7534], ["O", 0.1506, 0.8325, 0.9607], ["Be", 0.6027, 0.9908, 0.7279], ["Be", 0.6989, 0.8506, 0.9305], ["Y", 0.3942, 0.5461, 0.9244], ["Be", 0.9917, 0.9484, 0.7277], ["O", 0.9803, 0.8553, 0.7562], ["O", 0.4861, 0.92, 0.9013], ["O", 0.6032, 0.2615, 0.763], ["Be", 0.3871, 0.5395, 0.7975], ["O", 0.4428, 0.9805, 0.6497], ["Be", 0.59, 0.2144, 0.8336], ["O", 0.6685, 0.8095, 0.9627], ["O", 0.3151, 0.1359, 0.6533], ["Be", 0.3082, 0.9917, 0.6537], ["O", 0.1669, 0.7506, 0.9043], ["Y", 0.3318, 0.8446, 0.9376], ["Be", 0.0597, 0.7538, 0.7113], ["O", 0.6549, 0.7405, 0.7923], ["Be", 0.3436, 0.4777, 0.6582], ["O", 0.7788, 0.9938, 0.9184], ["Y", 0.2053, 0.9643, 0.7625], ["Y", 0.4837, 0.3068, 0.7927], ["O", 0.373, 0.65, 0.7788], ["Be", 0.6734, 0.6119, 0.718], ["Y", 0.6012, 0.3939, 0.9376], ["O", 0.3131, 0.4636, 0.6924], ["O", 0.8627, 0.1858, 0.9595], ["O", 0.6103, 0.6304, 0.8469], ["O", 0.0649, 0.5339, 0.8097], ["Be", 0.5084, 0.3397, 0.712], ["O", 0.4997, 0.5003, 0.6506], ["Be", 0.4562, 0.5982, 0.8511], ["Be", 0.8882, 0.6989, 0.7564], ["Y", 0.9585, 0.314, 0.8222], ["O", 0.6972, 0.5272, 0.803], ["O", 0.3397, 0.4828, 0.8302], ["Be", 0.5585, 0.1581, 0.735], ["Y", 0.6193, 0.153, 0.6721], ["O", 0.7955, 0.55, 0.8526], ["Be", 0.9223, 0.1057, 0.9354], ["O", 0.8035, 0.1649, 0.6506], ["O", 0.9917, 0.0156, 0.954], ["Y", 0.9658, 0.2041, 0.7412], ["O", 0.801, 0.6505, 0.9617], ["Be", 0.671, 0.6725, 0.9528], ["O", 0.5416, 0.2247, 0.7072], ["Be", 0.6402, 0.4849, 0.663], ["Y", 0.9424, 0.649, 0.8155], ["Y", 0.4941, 0.7461, 0.6798], ["O", 0.445, 0.9849, 0.739], ["O", 0.3843, 0.2134, 0.9597], ["O", 0.6313, 0.4816, 0.6995], ["O", 0.3202, 0.6159, 0.65], ["Y", 0.2143, 0.2189, 0.6872], ["O", 0.8685, 0.3251, 0.9161], ["Y", 0.381, 0.1874, 0.8804], ["Be", 0.0579, 0.9011, 0.6672], ["O", 0.0131, 0.4878, 0.9603], ["Be", 0.6535, 0.5012, 0.8362], ["O", 0.8727, 0.8332, 0.8339], ["O", 0.6147, 0.9602, 0.6953], ["O", 0.7856, 0.5379, 0.909], ["O", 0.019, 0.2287, 0.6933], ["Be", 0.9113, 0.5799, 0.6672], ["O", 0.9985, 0.3956, 0.868], ["O", 0.6752, 0.8368, 0.6505], ["O", 0.3768, 0.3134, 0.7283], ["O", 0.4045, 0.3571, 0.9136], ["O", 0.9876, 0.5097, 0.6517], ["Be", 0.5474, 0.796, 0.7835], ["O", 0.8716, 0.1956, 0.7833], ["O", 0.4728, 0.4884, 0.7786], ["Be", 0.4373, 0.8281, 0.8747], ["O", 0.2055, 0.3814, 0.9581], ["O", 0.645, 0.6994, 0.9167], ["O", 0.5454, 0.898, 0.8074], ["Be", 0.2109, 0.8641, 0.8411], ["Be", 0.3015, 0.2354, 0.9362], ["O", 0.7386, 0.2476, 0.8354], ["O", 0.9423, 0.5995, 0.7661], ["O", 0.5122, 0.0043, 0.9608], ["Be", 0.1556, 0.4895, 0.9477], ["Be", 0.0603, 0.9791, 0.928], ["O", 0.341, 0.6989, 0.7182], ["O", 0.0481, 0.8841, 0.7006], ["Y", 0.6633, 0.1033, 0.926], ["Y", 0.1751, 0.6079, 0.8699], ["O", 0.8531, 0.96, 0.7225], ["Be", 0.3356, 0.8279, 0.729], ["Y", 0.803, 0.4336, 0.7339], ["O", 0.9985, 0.4226, 0.7305], ["O", 0.4087, 0.6687, 0.8748], ["Be", 0.1406, 0.1975, 0.896], ["Be", 0.2252, 0.3285, 0.8397], ["O", 0.6118, 0.7077, 0.7162], ["Y", 0.9759, 0.658, 0.9363], ["O", 0.5282, 0.5297, 0.9609]]}, "structure_after_r2scan": {"lattice_angstrom": [[9.567, 5.524, 0.0], [-9.567, 5.524, 0.0], [0.0, 0.0, 45.911]], "sites_fractional": [["Ga", 0.9927, 0.4988, 0.613], ["Ga", 0.1575, 0.829, 0.6105], ["Ga", 0.9972, 0.9973, 0.6114], ["Ga", 0.1649, 0.3298, 0.6097], ["Ga", 0.3264, 0.6577, 0.6113], ["Ga", 0.3271, 0.1661, 0.6116], ["Ga", 0.4976, 0.4989, 0.6102], ["Ga", 0.6649, 0.8309, 0.6109], ["Ga", 0.4887, 0.9934, 0.6099], ["Ga", 0.6597, 0.3329, 0.6118], ["Ga", 0.8229, 0.6575, 0.6132], ["Ga", 0.8252, 0.1667, 0.6115], ["N", 0.162, 0.664, 0.5983], ["N", 0.324, 0.997, 0.5964], ["N", 0.1611, 0.1618, 0.5966], ["N", 0.331, 0.4969, 0.5957], ["N", 0.4942, 0.8284, 0.5979], ["N", 0.4931, 0.33, 0.597], ["N", 0.6643, 0.6647, 0.5969], ["N", 0.8318, 0.0015, 0.5978], ["N", 0.6571, 0.1637, 0.5975], ["N", 0.8283, 0.4958, 0.5972], ["N", 0.9893, 0.826, 0.598], ["N", 0.9963, 0.3333, 0.5985], ["Ga", 0.1661, 0.6661, 0.5551], ["Ga", 0.3321, 0.0001, 0.5544], ["Ga", 0.1663, 0.1659, 0.5544], ["Ga", 0.3337, 0.4999, 0.554], ["Ga", 0.4992, 0.8324, 0.5549], ["Ga", 0.499, 0.3327, 0.5547], ["Ga", 0.667, 0.6664, 0.5547], ["Ga", 0.8336, 0.0006, 0.555], ["Ga", 0.6654, 0.1668, 0.5549], ["Ga", 0.8329, 0.4997, 0.555], ["Ga", 0.9979, 0.8319, 0.5551], ["Ga", 0.9995, 0.3338, 0.5553], ["N", 0.0, 0.5, 0.5406], ["N", 0.1667, 0.8333, 0.5406], ["N", 0.0, 0.0, 0.5406], ["N", 0.1667, 0.3333, 0.5406], ["N", 0.3333, 0.6667, 0.5406], ["N", 0.3333, 0.1667, 0.5406], ["N", 0.5, 0.5, 0.5406], ["N", 0.6667, 0.8333, 0.5406], ["N", 0.5, 0.0, 0.5406], ["N", 0.6667, 0.3333, 0.5406], ["N", 0.8333, 0.6667, 0.5406], ["N", 0.8333, 0.1667, 0.5406], ["Ga", 0.0, 0.5, 0.498], ["Ga", 0.1667, 0.8333, 0.498], ["Ga", 0.0, 0.0, 0.498], ["Ga", 0.1667, 0.3333, 0.498], ["Ga", 0.3333, 0.6667, 0.498], ["Ga", 0.3333, 0.1667, 0.498], ["Ga", 0.5, 0.5, 0.498], ["Ga", 0.6667, 0.8333, 0.498], ["Ga", 0.5, 0.0, 0.498], ["Ga", 0.6667, 0.3333, 0.498], ["Ga", 0.8333, 0.6667, 0.498], ["Ga", 0.8333, 0.1667, 0.498], ["N", 0.1667, 0.6667, 0.484], ["N", 0.3333, 1.0, 0.484], ["N", 0.1667, 0.1667, 0.484], ["N", 0.3333, 0.5, 0.484], ["N", 0.5, 0.8333, 0.484], ["N", 0.5, 0.3333, 0.484], ["N", 0.6667, 0.6667, 0.484], ["N", 0.8333, 1.0, 0.484], ["N", 0.6667, 0.1667, 0.484], ["N", 0.8333, 0.5, 0.484], ["N", 0.0, 0.8333, 0.484], ["N", 1.0, 0.3333, 0.484], ["Ga", 0.1667, 0.6667, 0.4414], ["Ga", 0.3333, 1.0, 0.4414], ["Ga", 0.1667, 0.1667, 0.4414], ["Ga", 0.3333, 0.5, 0.4414], ["Ga", 0.5, 0.8333, 0.4414], ["Ga", 0.5, 0.3333, 0.4414], ["Ga", 0.6667, 0.6667, 0.4414], ["Ga", 0.8333, 1.0, 0.4414], ["Ga", 0.6667, 0.1667, 0.4414], ["Ga", 0.8333, 0.5, 0.4414], ["Ga", 0.0, 0.8333, 0.4414], ["Ga", 1.0, 0.3333, 0.4414], ["N", 0.0, 0.5, 0.4275], ["N", 0.1667, 0.8333, 0.4275], ["N", 0.0, 0.0, 0.4275], ["N", 0.1667, 0.3333, 0.4275], ["N", 0.3333, 0.6667, 0.4275], ["N", 0.3333, 0.1667, 0.4275], ["N", 0.5, 0.5, 0.4275], ["N", 0.6667, 0.8333, 0.4275], ["N", 0.5, 0.0, 0.4275], ["N", 0.6667, 0.3333, 0.4275], ["N", 0.8333, 0.6667, 0.4275], ["N", 0.8333, 0.1667, 0.4275], ["Ga", 0.0, 0.5, 0.3849], ["Ga", 0.1667, 0.8333, 0.3849], ["Ga", 0.0, 0.0, 0.3849], ["Ga", 0.1667, 0.3333, 0.3849], ["Ga", 0.3333, 0.6667, 0.3849], ["Ga", 0.3333, 0.1667, 0.3849], ["Ga", 0.5, 0.5, 0.3849], ["Ga", 0.6667, 0.8333, 0.3849], ["Ga", 0.5, 0.0, 0.3849], ["Ga", 0.6667, 0.3333, 0.3849], ["Ga", 0.8333, 0.6667, 0.3849], ["Ga", 0.8333, 0.1667, 0.3849], ["N", 0.1667, 0.6667, 0.3709], ["N", 0.3333, 1.0, 0.3709], ["N", 0.1667, 0.1667, 0.3709], ["N", 0.3333, 0.5, 0.3709], ["N", 0.5, 0.8333, 0.3709], ["N", 0.5, 0.3333, 0.3709], ["N", 0.6667, 0.6667, 0.3709], ["N", 0.8333, 1.0, 0.3709], ["N", 0.6667, 0.1667, 0.3709], ["N", 0.8333, 0.5, 0.3709], ["N", 0.0, 0.8333, 0.3709], ["N", 1.0, 0.3333, 0.3709], ["H", 0.3333, 1.0, 0.3487], ["H", 0.1667, 0.1667, 0.3487], ["H", 0.3333, 0.5, 0.3487], ["H", 0.5, 0.8333, 0.3487], ["H", 0.6667, 0.6667, 0.3487], ["H", 0.6667, 0.1667, 0.3487], ["H", 0.8333, 0.5, 0.3487], ["H", 0.0, 0.8333, 0.3487], ["H", 1.0, 0.3333, 0.3487], ["Ga", 0.0081, 0.5024, 0.0017], ["Ga", 0.1671, 0.8382, 0.0007], ["Ga", 0.002, 0.0043, 0.995], ["Ga", 0.1759, 0.3396, 0.9973], ["Ga", 0.3371, 0.6674, 0.9992], ["Ga", 0.3438, 0.1745, 0.9981], ["Ga", 0.5055, 0.5046, 0.0013], ["Ga", 0.6703, 0.8366, 0.0018], ["Ga", 0.506, 0.0044, 0.0006], ["Ga", 0.6804, 0.3334, 0.0012], ["Ga", 0.8325, 0.6688, 0.0016], ["Ga", 0.8415, 0.1688, 0.9998], ["N", 0.1726, 0.6718, 0.0139], ["N", 0.3375, 0.0052, 0.0133], ["N", 0.1715, 0.1693, 0.0111], ["N", 0.3387, 0.5037, 0.0141], ["N", 0.5011, 0.8344, 0.0138], ["N", 0.5122, 0.3387, 0.0135], ["N", 0.6691, 0.6697, 0.0159], ["N", 0.8401, 0.0031, 0.0133], ["N", 0.6742, 0.1662, 0.0148], ["N", 0.8421, 0.5051, 0.0144], ["N", 0.0003, 0.8395, 0.013], ["N", 0.0081, 0.3356, 0.014], ["Ga", 0.1678, 0.6675, 0.0565], ["Ga", 0.334, 0.0013, 0.0561], ["Ga", 0.1667, 0.1668, 0.0548], ["Ga", 0.3334, 0.5003, 0.0564], ["Ga", 0.4996, 0.833, 0.0564], ["Ga", 0.5015, 0.3339, 0.0562], ["Ga", 0.6667, 0.6668, 0.0574], ["Ga", 0.8353, 0.0009, 0.056], ["Ga", 0.6678, 0.1663, 0.0569], ["Ga", 0.8345, 0.5008, 0.0569], ["Ga", 0.9999, 0.8353, 0.0559], ["Ga", 0.0014, 0.3332, 0.0563], ["N", 0.0, 0.5, 0.0705], ["N", 0.1667, 0.8333, 0.0705], ["N", 0.0, 0.0, 0.0705], ["N", 0.1667, 0.3333, 0.0705], ["N", 0.3333, 0.6667, 0.0705], ["N", 0.3333, 0.1667, 0.0705], ["N", 0.5, 0.5, 0.0705], ["N", 0.6667, 0.8333, 0.0705], ["N", 0.5, 0.0, 0.0705], ["N", 0.6667, 0.3333, 0.0705], ["N", 0.8333, 0.6667, 0.0705], ["N", 0.8333, 0.1667, 0.0705], ["Ga", 0.0, 0.5, 0.1131], ["Ga", 0.1667, 0.8333, 0.1131], ["Ga", 0.0, 0.0, 0.1131], ["Ga", 0.1667, 0.3333, 0.1131], ["Ga", 0.3333, 0.6667, 0.1131], ["Ga", 0.3333, 0.1667, 0.1131], ["Ga", 0.5, 0.5, 0.1131], ["Ga", 0.6667, 0.8333, 0.1131], ["Ga", 0.5, 0.0, 0.1131], ["Ga", 0.6667, 0.3333, 0.1131], ["Ga", 0.8333, 0.6667, 0.1131], ["Ga", 0.8333, 0.1667, 0.1131], ["N", 0.1667, 0.6667, 0.1271], ["N", 0.3333, 1.0, 0.1271], ["N", 0.1667, 0.1667, 0.1271], ["N", 0.3333, 0.5, 0.1271], ["N", 0.5, 0.8333, 0.1271], ["N", 0.5, 0.3333, 0.1271], ["N", 0.6667, 0.6667, 0.1271], ["N", 0.8333, 1.0, 0.1271], ["N", 0.6667, 0.1667, 0.1271], ["N", 0.8333, 0.5, 0.1271], ["N", 0.0, 0.8333, 0.1271], ["N", 1.0, 0.3333, 0.1271], ["Ga", 0.1667, 0.6667, 0.1697], ["Ga", 0.3333, 1.0, 0.1697], ["Ga", 0.1667, 0.1667, 0.1697], ["Ga", 0.3333, 0.5, 0.1697], ["Ga", 0.5, 0.8333, 0.1697], ["Ga", 0.5, 0.3333, 0.1697], ["Ga", 0.6667, 0.6667, 0.1697], ["Ga", 0.8333, 1.0, 0.1697], ["Ga", 0.6667, 0.1667, 0.1697], ["Ga", 0.8333, 0.5, 0.1697], ["Ga", 0.0, 0.8333, 0.1697], ["Ga", 1.0, 0.3333, 0.1697], ["N", 0.0, 0.5, 0.1837], ["N", 0.1667, 0.8333, 0.1837], ["N", 0.0, 0.0, 0.1837], ["N", 0.1667, 0.3333, 0.1837], ["N", 0.3333, 0.6667, 0.1837], ["N", 0.3333, 0.1667, 0.1837], ["N", 0.5, 0.5, 0.1837], ["N", 0.6667, 0.8333, 0.1837], ["N", 0.5, 0.0, 0.1837], ["N", 0.6667, 0.3333, 0.1837], ["N", 0.8333, 0.6667, 0.1837], ["N", 0.8333, 0.1667, 0.1837], ["Ga", 0.0, 0.5, 0.2263], ["Ga", 0.1667, 0.8333, 0.2263], ["Ga", 0.0, 0.0, 0.2263], ["Ga", 0.1667, 0.3333, 0.2263], ["Ga", 0.3333, 0.6667, 0.2263], ["Ga", 0.3333, 0.1667, 0.2263], ["Ga", 0.5, 0.5, 0.2263], ["Ga", 0.6667, 0.8333, 0.2263], ["Ga", 0.5, 0.0, 0.2263], ["Ga", 0.6667, 0.3333, 0.2263], ["Ga", 0.8333, 0.6667, 0.2263], ["Ga", 0.8333, 0.1667, 0.2263], ["N", 0.1667, 0.6667, 0.2402], ["N", 0.3333, 1.0, 0.2402], ["N", 0.1667, 0.1667, 0.2402], ["N", 0.3333, 0.5, 0.2402], ["N", 0.5, 0.8333, 0.2402], ["N", 0.5, 0.3333, 0.2402], ["N", 0.6667, 0.6667, 0.2402], ["N", 0.8333, 1.0, 0.2402], ["N", 0.6667, 0.1667, 0.2402], ["N", 0.8333, 0.5, 0.2402], ["N", 0.0, 0.8333, 0.2402], ["N", 1.0, 0.3333, 0.2402], ["H", 0.3333, 1.0, 0.2624], ["H", 0.1667, 0.1667, 0.2624], ["H", 0.3333, 0.5, 0.2624], ["H", 0.5, 0.8333, 0.2624], ["H", 0.6667, 0.6667, 0.2624], ["H", 0.6667, 0.1667, 0.2624], ["H", 0.8333, 0.5, 0.2624], ["H", 0.0, 0.8333, 0.2624], ["H", 1.0, 0.3333, 0.2624], ["Be", 0.8737, 0.3374, 0.9501], ["O", 0.0805, 0.229, 0.8217], ["O", 0.1641, 0.4914, 0.9119], ["O", 0.021, 0.2083, 0.9083], ["O", 0.1597, 0.8601, 0.6512], ["Y", 0.087, 0.0349, 0.8294], ["O", 0.1837, 0.3659, 0.7572], ["O", 0.6925, 0.1706, 0.7242], ["O", 0.0711, 0.7329, 0.8555], ["O", 0.8009, 0.6157, 0.6532], ["Y", 0.6413, 0.0995, 0.7805], ["Be", 0.2348, 0.2456, 0.7552], ["Be", 0.7158, 0.7552, 0.8232], ["O", 0.1958, 0.1154, 0.9151], ["O", 0.2162, 0.2409, 0.865], ["O", 0.2019, 0.3391, 0.6488], ["O", 0.9387, 0.6184, 0.7024], ["O", 0.5336, 0.3268, 0.8409], ["Be", 0.0125, 0.3455, 0.9012], ["O", 0.4756, 0.0937, 0.8142], ["Be", 0.4527, 0.9428, 0.8231], ["O", 0.2537, 0.1677, 0.7856], ["O", 0.3484, 0.849, 0.8471], ["O", 0.3139, 0.656, 0.9577], ["Y", 0.8345, 0.016, 0.6753], ["O", 0.6424, 0.3426, 0.6517], ["O", 0.7267, 0.604, 0.7495], ["Be", 0.1124, 0.8356, 0.8843], ["O", 0.0042, 0.9944, 0.6524], ["O", 0.1245, 0.1124, 0.7354], ["Be", 0.7048, 0.8574, 0.7327], ["Y", 0.3888, 0.5353, 0.7389], ["O", 0.1781, 0.785, 0.7359], ["Y", 0.1116, 0.4563, 0.6835], ["Y", 0.7817, 0.3787, 0.8776], ["O", 0.724, 0.3274, 0.9616], ["Y", 0.1352, 0.5787, 0.7641], ["O", 0.9973, 0.8483, 0.9061], ["O", 0.1504, 0.8823, 0.8081], ["Y", 0.7917, 0.7127, 0.8815], ["O", 0.58, 0.2391, 0.9014], ["Be", 0.6418, 0.606, 0.7815], ["O", 0.2102, 0.9842, 0.863], ["O", 0.6313, 0.9148, 0.7531], ["O", 0.1496, 0.83, 0.9607], ["Be", 0.5975, 0.9928, 0.7266], ["Be", 0.6993, 0.8519, 0.9307], ["Y", 0.3938, 0.5494, 0.9248], ["Be", 0.9931, 0.9531, 0.7275], ["O", 0.979, 0.8509, 0.7543], ["O", 0.484, 0.9271, 0.9009], ["O", 0.589, 0.2607, 0.7596], ["Be", 0.3796, 0.5492, 0.7992], ["O", 0.445, 0.9857, 0.6499], ["Be", 0.5832, 0.2185, 0.8322], ["O", 0.6687, 0.81, 0.9629], ["O", 0.3087, 0.1339, 0.6521], ["Be", 0.3093, 0.9938, 0.6536], ["O", 0.1664, 0.7491, 0.9039], ["Y", 0.3306, 0.8444, 0.9372], ["Be", 0.0577, 0.7638, 0.7128], ["O", 0.6611, 0.7522, 0.7924], ["Be", 0.346, 0.4726, 0.6589], ["O", 0.7764, 0.9952, 0.9186], ["Y", 0.2025, 0.9679, 0.7634], ["Y", 0.4772, 0.3142, 0.7901], ["O", 0.371, 0.6604, 0.7797], ["Be", 0.6701, 0.6047, 0.719], ["Y", 0.6016, 0.3974, 0.937], ["O", 0.3192, 0.4568, 0.6934], ["O", 0.8624, 0.1878, 0.9595], ["O", 0.6058, 0.6335, 0.8467], ["O", 0.0656, 0.541, 0.8112], ["Be", 0.4952, 0.3315, 0.7152], ["O", 0.5012, 0.5, 0.651], ["Be", 0.4522, 0.6023, 0.852], ["Be", 0.8845, 0.6947, 0.756], ["Y", 0.9479, 0.3182, 0.8208], ["O", 0.6958, 0.5313, 0.803], ["O", 0.3264, 0.4897, 0.8318], ["Be", 0.5331, 0.1525, 0.7321], ["Y", 0.6155, 0.1549, 0.6747], ["O", 0.7912, 0.5509, 0.8524], ["Be", 0.9207, 0.1066, 0.9353], ["O", 0.7965, 0.1626, 0.6511], ["O", 0.9919, 0.0173, 0.9538], ["Y", 0.9723, 0.2123, 0.7404], ["O", 0.8008, 0.6506, 0.9615], ["Be", 0.6708, 0.6733, 0.9529], ["O", 0.4742, 0.1911, 0.7051], ["Be", 0.636, 0.4794, 0.664], ["Y", 0.9411, 0.6557, 0.8158], ["Y", 0.4958, 0.7394, 0.68], ["O", 0.4445, 0.9816, 0.7397], ["O", 0.3846, 0.2181, 0.9594], ["O", 0.6245, 0.4677, 0.7015], ["O", 0.3192, 0.6113, 0.6507], ["Y", 0.2137, 0.2106, 0.687], ["O", 0.8674, 0.3265, 0.9158], ["Y", 0.3812, 0.1927, 0.8794], ["Be", 0.0622, 0.906, 0.6668], ["O", 0.013, 0.4877, 0.9602], ["Be", 0.6497, 0.5021, 0.8358], ["O", 0.8715, 0.8377, 0.835], ["O", 0.6125, 0.9523, 0.6953], ["O", 0.7867, 0.5401, 0.9085], ["O", 0.0222, 0.2281, 0.6934], ["Be", 0.9098, 0.5856, 0.6689], ["O", 0.9948, 0.3949, 0.8673], ["O", 0.674, 0.8346, 0.6504], ["O", 0.3841, 0.3253, 0.7364], ["O", 0.4019, 0.3601, 0.9126], ["O", 0.9886, 0.5155, 0.6536], ["Be", 0.5553, 0.808, 0.784], ["O", 0.8606, 0.2372, 0.7777], ["O", 0.4702, 0.5019, 0.7819], ["Be", 0.4344, 0.8331, 0.8745], ["O", 0.2042, 0.3821, 0.9581], ["O", 0.6459, 0.7002, 0.917], ["O", 0.552, 0.9104, 0.8073], ["Be", 0.2093, 0.8678, 0.841], ["Be", 0.3024, 0.2377, 0.9354], ["O", 0.7304, 0.2479, 0.8352], ["O", 0.9403, 0.5977, 0.7669], ["O", 0.5101, 0.0043, 0.9608], ["Be", 0.151, 0.4848, 0.947], ["Be", 0.0608, 0.9813, 0.9277], ["O", 0.3368, 0.696, 0.718], ["O", 0.0607, 0.9009, 0.7003], ["Y", 0.6602, 0.1056, 0.926], ["Y", 0.1731, 0.6067, 0.8677], ["O", 0.8555, 0.9642, 0.7223], ["Be", 0.3319, 0.8253, 0.7292], ["Y", 0.8046, 0.4315, 0.7351], ["O", 0.0033, 0.429, 0.7281], ["O", 0.4084, 0.6755, 0.8757], ["Be", 0.138, 0.1965, 0.8954], ["Be", 0.2123, 0.3304, 0.8392], ["O", 0.6128, 0.706, 0.7174], ["Y", 0.976, 0.6572, 0.9357], ["O", 0.5278, 0.5307, 0.9609]]}, "definitions": "The barrier for holes is the channel's valence edge less the insulator's, and that for electrons is the insulator's conduction edge less the channel's. By our own rule, the glass's valence edge passes over one filled level for every 20 anions, which in oxides usually puts it 0.2 to 0.7 eV under the highest, and with nitrogen can put it further. Its conduction edge passes over up to as many empty levels that are spread over fewer than ten atoms.", "run_times": ["r²SCAN and HSE06 on the channel's crystal (4 atoms): 11 s on 16 vCPUs (Intel Xeon).", "melt, quench and vibrations of the glass with PET-MAD, 6 runs (121 atoms): 1,148 to 1,803 s each on 4 vCPUs (AMD EPYC, Intel Xeon).", "r²SCAN relaxation of the glass in the DFT code, 6 runs (121 atoms): 194 to 363 s each on 16 vCPUs (Intel Xeon).", "levels of the glass in the DFT code, once with HSE06 and twice with dielectric-dependent PBE0, 6 runs (121 atoms): 228 to 395 s each on 16 vCPUs (Intel Xeon).", "melt and quench of the insulator on the channel with PET-MAD, 10 runs (309 atoms): 752 to 1,524 s each on 16 vCPUs (AMD EPYC, Intel Xeon).", "r²SCAN relaxation of the stack in the DFT code, 10 runs (399 atoms): 554 to 1,122 s each on 16 vCPUs (Intel Xeon)."]}